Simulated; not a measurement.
{"formula": "Sc4CuIn3", "space_group": "P4/mmm", "property": "magnetic ground state among collinear orders", "method": {"name": "r²SCAN", "program": "dft", "known_error": "On metals with no moment on V to Ni or in an f shell in our tests, it told rightly whether a magnet has a net moment or is an antiferromagnet in 4 of 7, gave moments to 7 of 18 that have no magnetic order, and made weak magnets' moments several times too large. Its competing phases and elements may have used any of our builds. Put on one zero, their energies agreed within 0.13 meV per atom in nine of ten, but about one magnetic run in fifty ended in another state."}, "notes": ["The moments are spins alone, and a site's is that within a sphere whose radius is about 0.4 of its atom's shortest bond.", "A label such as Sc2 counts that element's sites, in the structure's order.", "r²SCAN can give a metal moments that are too large, or that the real one lacks, and can choose the wrong order."], "caution": "Some of these results are doubtful; see the notes after them.", "values": {"magnetic_order": "antiferromagnetic", "kind_of_order_is_decided_in_this_method": false, "net_moment_μB_per_formula_unit": 0.0, "site_moments_μB": {"Sc2": [0.37, -0.37]}, "list_of_orders": [{"order": "the ground state's order (spins opposed in none of the Sc2–Sc2 pairs at 3.27 Å, all at 4.21 Å and all at 11.50 Å)", "energy_meV_per_magnetic_atom": -4.2}, {"order": "spins opposed in none of the Sc2–Sc2 pairs at 3.27 Å, all at 4.21 Å and none at 11.50 Å", "energy_meV_per_magnetic_atom": -4.1}, {"order": "spins opposed in none of the Sc2–Sc2 pairs at 3.27 Å, none at 4.21 Å and all at 11.50 Å", "energy_meV_per_magnetic_atom": -0.7}, {"order": "parallel spins", "energy_meV_per_magnetic_atom": 0}]}, "structure": {"cell": {"a": 3.271, "c": 15.702}, "sites": [["Sc", "2g", 0, 0, 0.0999], ["Sc", "2g", 0, 0, 0.366], ["Cu", "1c", 0.5, 0.5, 0], ["In", "1d", 0.5, 0.5, 0.5], ["In", "2h", 0.5, 0.5, 0.2325]], "relaxed_in": "r²SCAN", "starting_structure": "a calculated one from the Alexandria database"}, "ground_state": {"method": "r²SCAN", "program": "dft", "energy_above_hull_meV_per_atom": 19}, "notes_on_the_results": {"notes": ["By their coarse meshes of k-points, the list's energies can be several meV off.", "The magnetic order is undecided, since the lowest states are too close to rank with confidence. One of them has a net moment of 0.9 μB per formula unit, and the values are for another. Spins are parallel out to 3.27 Å, and opposed in all of the Sc2–Sc2 pairs at 4.21 Å and in none at 4.63 Å. The spins form alternating (001) layers, 4.2 to 11.5 Å apart.", "This is the lowest state found from 14 collinear starts. The list's distances and energies, per magnetic atom, are from rougher runs with fewer k-points, on the structure relaxed from parallel spins. With the full k-points, and relaxed only where that promised a gain, this state lies 3.0 meV per magnetic atom below parallel spins. Relaxing this order promised next to no gain, so its structure is the one to which the parallel start relaxed. The list leaves out further states, from +9.7 up. The atoms that count as magnetic here are half of the Sc."]}}